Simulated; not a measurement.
{"formula": "SrAlIrO6", "space_group": "P312", "property": "dielectric response", "method": {"name": "PBEsol+U (U = 2.5 eV on Ir) perturbation theory, at 0 K", "program": "dft", "known_error": "In our tests of PBEsol on magnetic insulators, nearly all with a U, the electronic permittivity was typically 17% above the measured one (17 crystals, whose mean errors ran from 5 to 40%), and the static one typically 15% off, mostly too high, and at worst by about 43% (19, many measured at room temperature), but no tested crystal had a moment on a 4d or 5d metal."}, "notes": ["HSE06, or a U, can also open a gap in a crystal that is really a metal, and an insulator's response then doesn't apply to it.", "The remaining notes are on the crystal's structure and ground state.", "Without a U, r²SCAN can turn an insulating oxide or halide with moments into a metal.", "The magnetic orders were compared without spin–orbit coupling, which is strong on Ir, and can change which is lowest.", "r²SCAN can give a metal moments that are too large, or that the real one lacks, and can choose the wrong order."], "caution": "Some of these results are doubtful; see the notes after them.", "structure": {"cell": {"a": 5.034, "c": 5.405}, "sites": [["Sr", "1a", 0, 0, 0], ["Al", "1d", "1/3", "2/3", 0.5], ["Ir", "1f", "2/3", "1/3", 0.5], ["O", "6l", 0.0004, 0.3786, 0.6941]], "relaxed_in": "r²SCAN", "starting_structure": "a calculated one from the Alexandria database"}, "values": {"static_permittivity": null, "electronic_permittivity": null, "ionic_permittivity": null, "refractive_index": null, "principal_refractive_indices": null, "birefringence": null, "reflectance_below_the_gap": null, "electronic_polarisability_Å3_per_formula_unit": null, "static_permittivity_tensor": null, "electronic_permittivity_tensor": null, "born_charges_e": null, "infrared_active_frequencies_cm-1": null, "permittivity_that_each_adds": null, "other_optical_frequencies_cm-1": null, "highest_polar_longitudinal_frequency_cm-1": null}, "ground_state": {"method": "r²SCAN", "program": "dft", "energy_above_hull_meV_per_atom": 65, "magnetic_order": "antiferromagnetic"}, "notes_on_the_results": {"notes": ["No permittivity is given. In r²SCAN the gap is under 0.3 eV, so the crystal was relaxed again in PBEsol+U, with a U of 2.5 eV on Ir. These results are for that crystal, and the structure that is given is the one from which it began. The new cell is 0.6% smaller. In PBEsol+U the crystal has no gap, so it screens a steady field completely.", "The crystal has no gap in r²SCAN, and a separate run found one of 0.88 eV in HSE06. That gap is without spin–orbit coupling, which could narrow or close it.", "The remaining notes are on the crystal's structure and ground state.", "In its magnetic order, a distortion strains the crystal by up to 0.7% and shifts atoms by up to 0.02 Å, which is averaged out in the structure that is given."]}, "run_times": {"this_property": ["PBEsol+U single point, 12 runs (18 atoms, spin-polarised): from 5 s (24 k-points, light settings) to 22 s (36 k-points) on 4 vCPUs, summing to 2.2 min.", "PBEsol+U single point (18 atoms, 360 k-points, spin-polarised): 25 s on 16 vCPUs (AMD EPYC).", "PBEsol+U search for the lowest filling of the orbitals, 2 runs (18 atoms, 12 k-points, spin-polarised, light settings): 4 to 46 s each on 4 vCPUs.", "PBEsol+U relaxation (18 atoms, 180 k-points, spin-polarised, 6 steps): 29 s on 16 vCPUs (Intel Xeon).", "PBEsol+U single point with band energies, 2 runs (18 atoms, 360 k-points, spin-polarised): 22 s (bands at 22 k-points) and 49 s (bands at 266 k-points) on 16 vCPUs (AMD EPYC).", "Together these used 46 vCPU-minutes."]}}